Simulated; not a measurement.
{"material": "monolayer arsenene on Mo(111)", "family": "contacts to monolayer semiconductors", "design": {"channel": "arsenene", "contact": "Mo", "face": "(111)"}, "system": "monolayer arsenene on Mo(111)", "channel": "arsenene", "contact": "Mo", "contact_structure": "bcc", "contact_face": "(111)", "method": "One unstrained sheet on a slab of the contact, relaxed in r²SCAN+rVV10 by our DFT code, with 0.1 eV of Gaussian smearing, from a structure that the learned potential PET-MAD had chosen and relaxed. The free sheet's HSE06 band edges, with spin–orbit shifts from r²SCAN in VASP, are placed by the electrostatic potential at the sheet's innermost atoms. The values are the cells' weighted mean.", "check_against_measurements": {"summary": "Against published spectra of 18 monolayers on clean conductors (such as those of Bruix et al.), hole barriers were 0.20 eV off (root mean square, and 0.64 at worst), and the change from one channel to another 0.13 eV off, while three monolayer transistors' electron barriers (Xing et al. and Liu et al.) were 0.16 to 0.63 eV under the calculated ones. The change from one contact to another is much less sure: in those spectra it was 0.23 eV off, no better than predicting no change (0.20), and in devices, mostly of thicker flakes that were calculated as one sheet, it was 0.34 eV off against 0.42, a gain that rests on one laboratory's series, with only 5 of 14 large calculated changes measured at half their size or more. One more measured contact gave no result, as its relaxation didn't settle. A later comparison, with one spectrum each of MoSSe, WSSe, PtTe₂, phosphorene, arsenene and PbI₂ (such as that of Sakano et al.), was worse: their hole barriers were 0.38 eV off (0.73 for phosphorene), and a change of channel 0.41 eV, against 0.73 for predicting none. Beyond those, only the dichalcogenides of Mo and W, PtSe₂, InSe and GaSe were compared. The other properties, the metallic compounds and most of the other contacts weren't.", "properties": {"electron barrier": {"bar": "missed, with an error of 0.23 eV in a change of contact in spectra, against 0.20 for predicting no change, though it met the bar in devices and, over all the spectra, for a change of channel", "least_change_taken_as_resolved": "0.45 eV"}, "hole barrier": {"bar": "missed, with an error of 0.23 eV in a change of contact in spectra, against 0.20 for predicting no change, though it met the bar in devices and, over all the spectra, for a change of channel", "least_change_taken_as_resolved": "0.45 eV"}}, "failed": {"a barrier's change between two contacts, against spectra": "an error in a change of 0.23 eV, against a bar of 0.40 and 0.20 for predicting no change, though it beat that against devices"}}, "limits": "This is an ideal, clean and static contact to an undoped sheet, unlike a metal that is evaporated straight onto one. The free sheet's edges are moved rigidly, which leaves out the contact's screening of the gap and the mixing of their states. Barriers read from transistors can be far lower. Only pure Fe, Co and Ni have spin, and no charge density wave is looked for, though a contact's free top layer can relax into one. The sheet can shift one thin slab's work function by up to about 0.3 eV.", "caution": "Some of these results are doubtful; see the notes after them.", "definitions": "The electron barrier is the sheet's conduction edge less the Fermi level, and the hole barrier the Fermi level less its valence edge. The spacing is between the two facing planes of atoms. The work of separation parts the two without letting either relax.", "free_sheet": {"structure": "buckled honeycomb", "lattice_A": [3.559, 3.559], "ionisation_energy_eV": 5.683, "electron_affinity_eV": 3.578}, "values": {"electron_barrier_eV": 1.136, "hole_barrier_eV": 0.969, "work_function_of_slab_underside_eV": 4.102, "vacuum_level_change_on_adding_sheet_eV": 0.513, "rigid_work_of_separation_J_per_m2": 5.287, "spacing_between_outer_planes_A": 1.324}, "cells": [{"contact_thickness": "9 planes", "contact_strains": [0.0074, 0.0074], "area_A2": 208.47, "weight": 0.5, "values": {"electron_barrier_eV": 1.138, "hole_barrier_eV": 0.966, "work_function_of_slab_underside_eV": 4.04, "vacuum_level_change_on_adding_sheet_eV": 0.584, "rigid_work_of_separation_J_per_m2": 5.3, "spacing_between_outer_planes_A": 1.316}, "largest_force_eV_per_A": 0.039, "structure_from_learned_potential": {"cell_A": [[-1.78, -15.413, 0.0], [12.458, -9.248, 0.0], [0.0, 0.0, 24.816]], "symbols": ["As", "As", "As", "As", "As", "As", "As", "As", "As", "As", "As", "As", "As", "As", "As", "As", "As", "As", "As", "As", "As", "As", "As", "As", "As", "As", "As", "As", "As", "As", "As", "As", "As", "As", "As", "As", "As", "As", "Mo", "Mo", "Mo", "Mo", "Mo", "Mo", "Mo", "Mo", "Mo", "Mo", "Mo", "Mo", "Mo", "Mo", "Mo", "Mo", "Mo", "Mo", "Mo", "Mo", "Mo", "Mo", "Mo", "Mo", "Mo", "Mo", "Mo", "Mo", "Mo", "Mo", "Mo", "Mo", "Mo", "Mo", "Mo", "Mo", "Mo", "Mo", "Mo", "Mo", "Mo", "Mo", "Mo", "Mo", "Mo", "Mo", "Mo", "Mo", "Mo", "Mo", "Mo", "Mo", "Mo", "Mo", "Mo", "Mo", "Mo", "Mo", "Mo", "Mo", "Mo", "Mo", "Mo", "Mo", "Mo", "Mo", "Mo", "Mo", "Mo", "Mo", "Mo", "Mo", "Mo", "Mo", "Mo", "Mo", "Mo", "Mo", "Mo", "Mo", "Mo", "Mo", "Mo", "Mo", "Mo", "Mo", "Mo", "Mo", "Mo", "Mo", "Mo", "Mo", "Mo", "Mo", "Mo", "Mo", "Mo", "Mo", "Mo", "Mo", "Mo", "Mo", "Mo", "Mo", "Mo", "Mo", "Mo", "Mo"], "positions_A": [[13.072, -42.66, 15.577], [14.981, -41.826, 16.842], [11.358, -39.486, 15.775], [13.272, -38.419, 16.975], [10.125, -36.531, 16.095], [12.447, -36.111, 16.797], [19.32, -45.328, 16.528], [21.34, -44.187, 17.403], [16.529, -43.118, 15.387], [19.033, -41.711, 16.474], [15.977, -40.141, 15.399], [16.852, -38.106, 16.408], [13.756, -37.887, 14.639], [14.918, -35.128, 15.521], [11.793, -33.832, 14.658], [13.285, -32.395, 16.67], [10.003, -29.84, 14.676], [12.286, -30.185, 16.634], [20.607, -43.055, 15.191], [23.243, -41.357, 16.632], [18.816, -39.077, 15.08], [20.816, -38.68, 16.63], [18.183, -36.038, 15.261], [18.717, -35.311, 17.548], [16.436, -33.234, 15.227], [16.773, -32.053, 17.377], [14.482, -30.456, 14.708], [16.18, -29.875, 16.504], [11.417, -26.758, 15.459], [13.203, -26.16, 17.012], [9.811, -24.079, 16.312], [11.679, -23.08, 17.507], [20.714, -36.27, 16.419], [22.648, -35.466, 17.606], [18.963, -33.0, 16.567], [20.814, -32.024, 17.816], [19.046, -30.877, 14.66], [19.546, -28.204, 17.464], [0.021, -0.035, 13.852], [-0.859, -7.652, 13.992], [1.729, -4.28, 14.132], [0.946, -11.74, 14.041], [3.49, -8.272, 14.082], [6.27, -4.735, 13.983], [2.73, -15.934, 13.892], [5.376, -12.337, 14.065], [7.995, -8.78, 13.949], [7.175, -16.552, 14.036], [9.672, -12.711, 14.064], [8.879, -20.477, 13.918], [10.387, -7.716, 13.085], [9.515, -15.424, 13.037], [-0.305, -2.537, 13.076], [-1.215, -10.297, 13.068], [1.491, -6.668, 13.071], [4.161, -3.069, 13.093], [0.588, -14.413, 13.162], [3.314, -10.822, 13.124], [5.96, -7.202, 13.076], [5.036, -14.92, 13.002], [7.721, -11.26, 12.885], [6.852, -19.015, 13.041], [8.305, -6.165, 12.157], [7.415, -13.872, 12.157], [10.085, -10.275, 12.157], [9.195, -17.982, 12.157], [11.865, -14.385, 12.157], [2.076, -1.541, 12.157], [10.975, -22.092, 12.157], [1.186, -9.248, 12.157], [3.856, -5.651, 12.157], [2.966, -13.358, 12.157], [5.636, -9.761, 12.157], [4.746, -17.468, 12.157], [6.229, -4.624, 11.263], [5.339, -12.33, 11.263], [8.009, -8.734, 11.263], [7.119, -16.44, 11.263], [9.788, -12.844, 11.263], [12.458, -9.248, 11.263], [8.898, -20.55, 11.263], [11.568, -16.954, 11.263], [1.78, -4.11, 11.263], [0.89, -11.816, 11.263], [3.559, -8.22, 11.263], [2.67, -15.926, 11.263], [4.153, -3.082, 10.354], [3.263, -10.789, 10.354], [5.932, -7.193, 10.354], [5.042, -14.899, 10.354], [7.712, -11.303, 10.354], [10.382, -7.706, 10.354], [6.822, -19.009, 10.354], [9.492, -15.413, 10.354], [-0.297, -2.569, 10.354], [-1.186, -10.275, 10.354], [1.483, -6.679, 10.354], [0.593, -14.385, 10.354], [2.076, -1.541, 9.443], [1.186, -9.248, 9.443], [3.856, -5.651, 9.443], [2.966, -13.358, 9.443], [5.636, -9.761, 9.443], [8.305, -6.165, 9.443], [4.746, -17.468, 9.443], [7.415, -13.872, 9.443], [10.085, -10.275, 9.443], [9.195, -17.982, 9.443], [11.865, -14.385, 9.443], [10.975, -22.092, 9.443], [12.458, -9.248, 8.443], [-0.89, -7.706, 8.443], [1.78, -4.11, 8.443], [0.89, -11.816, 8.443], [3.559, -8.22, 8.443], [6.229, -4.624, 8.443], [2.67, -15.926, 8.443], [5.339, -12.33, 8.443], [8.009, -8.734, 8.443], [7.119, -16.44, 8.443], [9.788, -12.844, 8.443], [8.898, -20.55, 8.443], [8.602, -23.119, 7.719], [9.492, -15.413, 7.719], [12.161, -11.816, 7.719], [-1.186, -10.275, 7.719], [1.483, -6.679, 7.719], [2.373, -18.495, 7.719], [0.593, -14.385, 7.719], [3.263, -10.789, 7.719], [5.932, -7.193, 7.719], [5.042, -14.899, 7.719], [7.712, -11.303, 7.719], [6.822, -19.009, 7.719], [8.305, -6.165, 7.0], [7.416, -13.872, 7.0], [10.085, -10.275, 7.0], [9.195, -17.982, 7.0], [-0.593, -5.138, 7.0], [2.076, -1.541, 7.0], [-1.483, -12.844, 7.0], [1.186, -9.248, 7.0], [3.856, -5.651, 7.0], [2.966, -13.358, 7.0], [5.636, -9.761, 7.0], [4.746, -17.468, 7.0]]}, "structure_after_dft": {"cell_A": [[-1.78, -15.413, 0.0], [12.458, -9.248, 0.0], [0.0, 0.0, 24.816]], "symbols": ["As", "As", "As", "As", "As", "As", "As", "As", "As", "As", "As", "As", "As", "As", "As", "As", "As", "As", "As", "As", "As", "As", "As", "As", "As", "As", "As", "As", "As", "As", "As", "As", "As", "As", "As", "As", "As", "As", "Mo", "Mo", "Mo", "Mo", "Mo", "Mo", "Mo", "Mo", "Mo", "Mo", "Mo", "Mo", "Mo", "Mo", "Mo", "Mo", "Mo", "Mo", "Mo", "Mo", "Mo", "Mo", "Mo", "Mo", "Mo", "Mo", "Mo", "Mo", "Mo", "Mo", "Mo", "Mo", "Mo", "Mo", "Mo", "Mo", "Mo", "Mo", "Mo", "Mo", "Mo", "Mo", "Mo", "Mo", "Mo", "Mo", "Mo", "Mo", "Mo", "Mo", "Mo", "Mo", "Mo", "Mo", "Mo", "Mo", "Mo", "Mo", "Mo", "Mo", "Mo", "Mo", "Mo", "Mo", "Mo", "Mo", "Mo", "Mo", "Mo", "Mo", "Mo", "Mo", "Mo", "Mo", "Mo", "Mo", "Mo", "Mo", "Mo", "Mo", "Mo", "Mo", "Mo", "Mo", "Mo", "Mo", "Mo", "Mo", "Mo", "Mo", "Mo", "Mo", "Mo", "Mo", "Mo", "Mo", "Mo", "Mo", "Mo", "Mo", "Mo", "Mo", "Mo", "Mo", "Mo", "Mo", "Mo", "Mo"], "positions_A": [[13.194, -42.895, 15.573], [14.999, -41.957, 16.999], [10.939, -39.191, 15.567], [13.512, -38.258, 17.099], [9.208, -37.198, 14.626], [12.345, -36.076, 16.708], [19.546, -45.354, 16.615], [21.618, -45.26, 17.963], [16.572, -43.162, 15.481], [18.979, -41.593, 16.634], [15.881, -40.182, 15.621], [15.953, -37.95, 16.688], [13.604, -38.208, 14.63], [14.281, -35.298, 15.421], [11.641, -33.764, 14.68], [13.217, -32.387, 16.709], [10.011, -29.792, 14.716], [12.2, -30.187, 16.612], [20.069, -42.642, 14.752], [23.121, -41.375, 16.643], [18.234, -38.514, 14.692], [20.74, -38.547, 16.391], [17.469, -35.324, 15.303], [18.731, -35.385, 17.454], [16.313, -33.145, 15.302], [16.837, -32.145, 17.46], [14.488, -30.452, 14.694], [16.259, -29.949, 16.534], [11.578, -26.738, 15.435], [13.555, -25.827, 16.662], [9.968, -24.06, 16.654], [11.688, -22.804, 17.944], [20.662, -36.115, 16.095], [22.585, -35.646, 17.502], [19.032, -33.014, 16.56], [20.732, -31.995, 17.912], [19.055, -30.794, 14.648], [19.667, -28.254, 17.49], [0.063, 0.073, 14.019], [-0.917, -7.604, 13.918], [1.726, -4.278, 14.092], [1.049, -11.704, 14.145], [3.447, -8.327, 14.138], [6.261, -4.695, 13.985], [2.632, -16.056, 13.992], [5.243, -12.314, 14.179], [7.994, -8.706, 13.925], [7.087, -16.446, 14.151], [9.783, -12.8, 13.884], [8.908, -20.466, 13.977], [10.38, -7.73, 13.116], [9.441, -15.41, 13.149], [-0.303, -2.528, 13.12], [-1.154, -10.253, 13.13], [1.487, -6.686, 13.08], [4.149, -3.11, 13.074], [0.632, -14.418, 13.077], [3.295, -10.817, 12.962], [5.955, -7.195, 13.102], [4.98, -14.93, 13.138], [7.736, -11.324, 13.048], [6.826, -18.996, 13.102], [8.305, -6.165, 12.143], [7.415, -13.872, 12.143], [10.085, -10.275, 12.143], [9.195, -17.982, 12.143], [11.865, -14.385, 12.143], [2.076, -1.541, 12.143], [10.975, -22.092, 12.143], [1.186, -9.248, 12.143], [3.856, -5.651, 12.143], [2.966, -13.358, 12.143], [5.636, -9.761, 12.143], [4.746, -17.468, 12.143], [6.229, -4.624, 11.288], [5.339, -12.33, 11.288], [8.009, -8.734, 11.288], [7.119, -16.44, 11.288], [9.788, -12.844, 11.288], [12.458, -9.248, 11.288], [8.898, -20.55, 11.288], [11.568, -16.954, 11.288], [1.78, -4.11, 11.288], [0.89, -11.816, 11.288], [3.559, -8.22, 11.288], [2.67, -15.926, 11.288], [4.153, -3.082, 10.337], [3.263, -10.789, 10.337], [5.932, -7.193, 10.337], [5.042, -14.899, 10.337], [7.712, -11.303, 10.337], [10.382, -7.706, 10.337], [6.822, -19.009, 10.337], [9.492, -15.413, 10.337], [-0.297, -2.569, 10.337], [-1.186, -10.275, 10.337], [1.483, -6.679, 10.337], [0.593, -14.385, 10.337], [2.076, -1.541, 9.461], [1.186, -9.248, 9.461], [3.856, -5.651, 9.461], [2.966, -13.358, 9.461], [5.636, -9.761, 9.461], [8.305, -6.165, 9.461], [4.746, -17.468, 9.461], [7.415, -13.872, 9.461], [10.085, -10.275, 9.461], [9.195, -17.982, 9.461], [11.865, -14.385, 9.461], [10.975, -22.092, 9.461], [12.458, -9.248, 8.441], [-0.89, -7.706, 8.441], [1.78, -4.11, 8.441], [0.89, -11.816, 8.441], [3.559, -8.22, 8.441], [6.229, -4.624, 8.441], [2.67, -15.926, 8.441], [5.339, -12.33, 8.441], [8.009, -8.734, 8.441], [7.119, -16.44, 8.441], [9.788, -12.844, 8.441], [8.898, -20.55, 8.441], [8.602, -23.119, 7.74], [9.492, -15.413, 7.74], [12.161, -11.816, 7.74], [-1.186, -10.275, 7.74], [1.483, -6.679, 7.74], [2.373, -18.495, 7.74], [0.593, -14.385, 7.74], [3.263, -10.789, 7.74], [5.932, -7.193, 7.74], [5.042, -14.899, 7.74], [7.712, -11.303, 7.74], [6.822, -19.009, 7.74], [8.305, -6.165, 7.014], [7.416, -13.872, 7.014], [10.085, -10.275, 7.014], [9.195, -17.982, 7.014], [-0.593, -5.138, 7.014], [2.076, -1.541, 7.014], [-1.483, -12.844, 7.014], [1.186, -9.248, 7.014], [3.856, -5.651, 7.014], [2.966, -13.358, 7.014], [5.636, -9.761, 7.014], [4.746, -17.468, 7.014]]}}, {"contact_thickness": "10 planes", "contact_strains": [0.0074, 0.0074], "area_A2": 208.47, "weight": 0.5, "values": {"electron_barrier_eV": 1.134, "hole_barrier_eV": 0.971, "work_function_of_slab_underside_eV": 4.163, "vacuum_level_change_on_adding_sheet_eV": 0.441, "rigid_work_of_separation_J_per_m2": 5.274, "spacing_between_outer_planes_A": 1.332}, "largest_force_eV_per_A": 0.034, "structure_from_learned_potential": {"cell_A": [[-1.78, -15.413, 0.0], [12.458, -9.248, 0.0], [0.0, 0.0, 25.723]], "symbols": ["As", "As", "As", "As", "As", "As", "As", "As", "As", "As", "As", "As", "As", "As", "As", "As", "As", "As", "As", "As", "As", "As", "As", "As", "As", "As", "As", "As", "As", "As", "As", "As", "As", "As", "As", "As", "As", "As", "Mo", "Mo", "Mo", "Mo", "Mo", "Mo", "Mo", "Mo", "Mo", "Mo", "Mo", "Mo", "Mo", "Mo", "Mo", "Mo", "Mo", "Mo", "Mo", "Mo", "Mo", "Mo", "Mo", "Mo", "Mo", "Mo", "Mo", "Mo", "Mo", "Mo", "Mo", "Mo", "Mo", "Mo", "Mo", "Mo", "Mo", "Mo", "Mo", "Mo", "Mo", "Mo", "Mo", "Mo", "Mo", "Mo", "Mo", "Mo", "Mo", "Mo", "Mo", "Mo", "Mo", "Mo", "Mo", "Mo", "Mo", "Mo", "Mo", "Mo", "Mo", "Mo", "Mo", "Mo", "Mo", "Mo", "Mo", "Mo", "Mo", "Mo", "Mo", "Mo", "Mo", "Mo", "Mo", "Mo", "Mo", "Mo", "Mo", "Mo", "Mo", "Mo", "Mo", "Mo", "Mo", "Mo", "Mo", "Mo", "Mo", "Mo", "Mo", "Mo", "Mo", "Mo", "Mo", "Mo", "Mo", "Mo", "Mo", "Mo", "Mo", "Mo", "Mo", "Mo", "Mo", "Mo", "Mo", "Mo", "Mo", "Mo", "Mo", "Mo", "Mo", "Mo", "Mo", "Mo", "Mo", "Mo", "Mo", "Mo"], "positions_A": [[9.282, -36.282, 16.092], [9.589, -35.12, 18.248], [7.432, -33.448, 15.644], [9.097, -32.902, 17.386], [4.354, -29.851, 16.339], [6.121, -29.139, 17.867], [13.607, -39.31, 17.317], [15.588, -38.558, 18.474], [11.788, -36.051, 17.461], [13.666, -35.13, 18.723], [11.957, -33.932, 15.542], [12.407, -31.334, 18.312], [7.768, -30.233, 16.469], [9.676, -29.504, 17.773], [5.972, -27.074, 16.584], [7.904, -26.1, 17.836], [4.801, -24.163, 17.042], [7.108, -23.781, 17.761], [15.127, -36.415, 17.206], [16.997, -35.416, 18.392], [14.037, -33.005, 17.463], [16.06, -31.796, 18.341], [11.179, -30.755, 16.245], [13.718, -29.455, 17.376], [10.636, -27.802, 16.328], [11.559, -25.768, 17.302], [8.462, -25.551, 15.53], [9.576, -22.767, 16.375], [6.453, -21.497, 15.566], [7.925, -20.02, 17.552], [4.647, -17.526, 15.607], [6.93, -17.81, 17.517], [15.325, -30.759, 16.121], [17.886, -29.012, 17.522], [13.511, -26.776, 16.006], [15.457, -26.321, 17.55], [12.867, -23.761, 16.16], [13.352, -22.968, 18.427], [0.052, 0.013, 14.941], [-0.818, -7.791, 14.83], [1.837, -4.22, 14.937], [0.848, -11.865, 14.815], [3.559, -8.17, 14.814], [6.259, -4.566, 14.875], [2.565, -15.804, 14.963], [5.357, -12.371, 14.729], [8.061, -8.653, 14.943], [7.058, -16.63, 15.009], [9.847, -12.82, 14.749], [8.809, -20.539, 14.963], [10.402, -7.719, 13.98], [9.497, -15.408, 13.992], [-0.294, -2.592, 13.909], [-1.179, -10.268, 13.938], [1.534, -6.685, 13.923], [4.178, -3.086, 13.919], [0.6, -14.346, 13.782], [3.261, -10.8, 13.977], [5.908, -7.222, 13.962], [5.032, -14.874, 13.967], [7.699, -11.322, 14.019], [6.818, -18.991, 13.953], [8.305, -6.165, 13.065], [7.415, -13.872, 13.065], [10.085, -10.275, 13.065], [9.195, -17.982, 13.065], [11.865, -14.385, 13.065], [2.076, -1.541, 13.065], [10.975, -22.092, 13.065], [1.186, -9.248, 13.065], [3.856, -5.651, 13.065], [2.966, -13.358, 13.065], [5.636, -9.761, 13.065], [4.746, -17.468, 13.065], [6.229, -4.624, 12.202], [5.339, -12.33, 12.202], [8.009, -8.734, 12.202], [7.119, -16.44, 12.202], [9.788, -12.844, 12.202], [12.458, -9.248, 12.202], [8.898, -20.55, 12.202], [11.568, -16.954, 12.202], [1.78, -4.11, 12.202], [0.89, -11.816, 12.202], [3.559, -8.22, 12.202], [2.67, -15.926, 12.202], [4.153, -3.082, 11.25], [3.263, -10.789, 11.25], [5.932, -7.193, 11.25], [5.042, -14.899, 11.25], [7.712, -11.303, 11.25], [10.382, -7.706, 11.25], [6.822, -19.009, 11.25], [9.492, -15.413, 11.25], [-0.297, -2.569, 11.25], [-1.186, -10.275, 11.25], [1.483, -6.679, 11.25], [0.593, -14.385, 11.25], [2.076, -1.541, 10.354], [1.186, -9.248, 10.354], [3.856, -5.651, 10.354], [2.966, -13.358, 10.354], [5.636, -9.761, 10.354], [8.305, -6.165, 10.354], [4.746, -17.468, 10.354], [7.415, -13.872, 10.354], [10.085, -10.275, 10.354], [9.195, -17.982, 10.354], [11.865, -14.385, 10.354], [10.975, -22.092, 10.354], [12.458, -9.248, 9.432], [-0.89, -7.706, 9.432], [1.78, -4.11, 9.432], [0.89, -11.816, 9.432], [3.559, -8.22, 9.432], [6.229, -4.624, 9.432], [2.67, -15.926, 9.432], [5.339, -12.33, 9.432], [8.009, -8.734, 9.432], [7.119, -16.44, 9.432], [9.788, -12.844, 9.432], [8.898, -20.55, 9.432], [8.602, -23.119, 8.432], [9.492, -15.413, 8.432], [12.161, -11.816, 8.432], [-1.186, -10.275, 8.432], [1.483, -6.679, 8.432], [2.373, -18.495, 8.432], [0.593, -14.385, 8.432], [3.263, -10.789, 8.432], [5.932, -7.193, 8.432], [5.042, -14.899, 8.432], [7.712, -11.303, 8.432], [6.822, -19.009, 8.432], [8.305, -6.165, 7.716], [7.416, -13.872, 7.716], [10.085, -10.275, 7.716], [9.195, -17.982, 7.716], [-0.593, -5.138, 7.716], [2.076, -1.541, 7.716], [-1.483, -12.844, 7.716], [1.186, -9.248, 7.716], [3.856, -5.651, 7.716], [2.966, -13.358, 7.716], [5.636, -9.761, 7.716], [4.746, -17.468, 7.716], [4.449, -20.036, 7.0], [5.339, -12.33, 7.0], [8.009, -8.734, 7.0], [7.119, -16.44, 7.0], [9.788, -12.844, 7.0], [0.0, 0.0, 7.0], [8.898, -20.55, 7.0], [-0.89, -7.706, 7.0], [1.78, -4.11, 7.0], [0.89, -11.816, 7.0], [3.559, -8.22, 7.0], [2.67, -15.926, 7.0]]}, "structure_after_dft": {"cell_A": [[-1.78, -15.413, 0.0], [12.458, -9.248, 0.0], [0.0, 0.0, 25.723]], "symbols": ["As", "As", "As", "As", "As", "As", "As", "As", "As", "As", "As", "As", "As", "As", "As", "As", "As", "As", "As", "As", "As", "As", "As", "As", "As", "As", "As", "As", "As", "As", "As", "As", "As", "As", "As", "As", "As", "As", "Mo", "Mo", "Mo", "Mo", "Mo", "Mo", "Mo", "Mo", "Mo", "Mo", "Mo", "Mo", "Mo", "Mo", "Mo", "Mo", "Mo", "Mo", "Mo", "Mo", "Mo", "Mo", "Mo", "Mo", "Mo", "Mo", "Mo", "Mo", "Mo", "Mo", "Mo", "Mo", "Mo", "Mo", "Mo", "Mo", "Mo", "Mo", "Mo", "Mo", "Mo", "Mo", "Mo", "Mo", "Mo", "Mo", "Mo", "Mo", "Mo", "Mo", "Mo", "Mo", "Mo", "Mo", "Mo", "Mo", "Mo", "Mo", "Mo", "Mo", "Mo", "Mo", "Mo", "Mo", "Mo", "Mo", "Mo", "Mo", "Mo", "Mo", "Mo", "Mo", "Mo", "Mo", "Mo", "Mo", "Mo", "Mo", "Mo", "Mo", "Mo", "Mo", "Mo", "Mo", "Mo", "Mo", "Mo", "Mo", "Mo", "Mo", "Mo", "Mo", "Mo", "Mo", "Mo", "Mo", "Mo", "Mo", "Mo", "Mo", "Mo", "Mo", "Mo", "Mo", "Mo", "Mo", "Mo", "Mo", "Mo", "Mo", "Mo", "Mo", "Mo", "Mo", "Mo", "Mo", "Mo", "Mo", "Mo", "Mo"], "positions_A": [[9.192, -36.201, 16.184], [9.703, -35.186, 18.352], [7.398, -33.486, 15.564], [9.128, -32.999, 17.408], [4.337, -29.9, 16.356], [6.192, -29.176, 17.813], [13.434, -39.22, 16.994], [15.352, -38.762, 18.4], [11.896, -36.09, 17.477], [13.635, -35.092, 18.806], [11.96, -33.881, 15.524], [12.58, -31.361, 18.378], [7.826, -30.363, 16.482], [9.684, -29.667, 17.92], [5.722, -27.143, 16.514], [8.139, -25.963, 17.969], [3.943, -24.915, 15.504], [6.986, -23.774, 17.578], [15.28, -36.423, 17.513], [17.063, -35.258, 18.781], [14.253, -33.046, 17.508], [16.36, -33.031, 18.842], [11.24, -30.843, 16.377], [13.645, -29.279, 17.518], [10.456, -27.878, 16.471], [10.593, -25.661, 17.549], [8.236, -25.82, 15.514], [8.935, -22.962, 16.287], [6.309, -21.441, 15.549], [7.884, -20.065, 17.564], [4.636, -17.463, 15.577], [6.855, -17.874, 17.436], [14.711, -30.322, 15.615], [17.78, -29.061, 17.494], [12.843, -26.189, 15.563], [15.356, -26.252, 17.256], [12.097, -22.978, 16.179], [13.319, -23.048, 18.36], [-0.088, 0.009, 15.045], [-0.825, -7.788, 14.848], [1.735, -4.123, 15.022], [0.866, -11.79, 14.818], [3.593, -8.175, 14.871], [6.193, -4.536, 14.802], [2.648, -15.876, 14.765], [5.408, -12.298, 14.891], [8.151, -8.598, 15.01], [7.041, -16.596, 14.949], [9.791, -12.899, 14.799], [8.793, -20.635, 15.01], [10.423, -7.717, 13.814], [9.489, -15.43, 13.979], [-0.334, -2.593, 13.975], [-1.159, -10.281, 13.963], [1.492, -6.663, 13.977], [4.107, -3.082, 14.031], [0.616, -14.393, 13.918], [3.26, -10.826, 13.995], [5.958, -7.18, 14.012], [5.031, -14.859, 13.971], [7.719, -11.325, 13.98], [6.824, -19.008, 13.956], [8.305, -6.165, 13.038], [7.415, -13.872, 13.038], [10.085, -10.275, 13.038], [9.195, -17.982, 13.038], [11.865, -14.385, 13.038], [2.076, -1.541, 13.038], [10.975, -22.092, 13.038], [1.186, -9.248, 13.038], [3.856, -5.651, 13.038], [2.966, -13.358, 13.038], [5.636, -9.761, 13.038], [4.746, -17.468, 13.038], [6.229, -4.624, 12.187], [5.339, -12.33, 12.187], [8.009, -8.734, 12.187], [7.119, -16.44, 12.187], [9.788, -12.844, 12.187], [12.458, -9.248, 12.187], [8.898, -20.55, 12.187], [11.568, -16.954, 12.187], [1.78, -4.11, 12.187], [0.89, -11.816, 12.187], [3.559, -8.22, 12.187], [2.67, -15.926, 12.187], [4.153, -3.082, 11.277], [3.263, -10.789, 11.277], [5.932, -7.193, 11.277], [5.042, -14.899, 11.277], [7.712, -11.303, 11.277], [10.382, -7.706, 11.277], [6.822, -19.009, 11.277], [9.492, -15.413, 11.277], [-0.297, -2.569, 11.277], [-1.186, -10.275, 11.277], [1.483, -6.679, 11.277], [0.593, -14.385, 11.277], [2.076, -1.541, 10.344], [1.186, -9.248, 10.344], [3.856, -5.651, 10.344], [2.966, -13.358, 10.344], [5.636, -9.761, 10.344], [8.305, -6.165, 10.344], [4.746, -17.468, 10.344], [7.415, -13.872, 10.344], [10.085, -10.275, 10.344], [9.195, -17.982, 10.344], [11.865, -14.385, 10.344], [10.975, -22.092, 10.344], [12.458, -9.248, 9.466], [-0.89, -7.706, 9.466], [1.78, -4.11, 9.466], [0.89, -11.816, 9.466], [3.559, -8.22, 9.466], [6.229, -4.624, 9.466], [2.67, -15.926, 9.466], [5.339, -12.33, 9.466], [8.009, -8.734, 9.466], [7.119, -16.44, 9.466], [9.788, -12.844, 9.466], [8.898, -20.55, 9.466], [8.602, -23.119, 8.462], [9.492, -15.413, 8.462], [12.161, -11.816, 8.462], [-1.186, -10.275, 8.462], [1.483, -6.679, 8.462], [2.373, -18.495, 8.462], [0.593, -14.385, 8.462], [3.263, -10.789, 8.462], [5.932, -7.193, 8.462], [5.042, -14.899, 8.462], [7.712, -11.303, 8.462], [6.822, -19.009, 8.462], [8.305, -6.165, 7.734], [7.416, -13.872, 7.734], [10.085, -10.275, 7.734], [9.195, -17.982, 7.734], [-0.593, -5.138, 7.734], [2.076, -1.541, 7.734], [-1.483, -12.844, 7.734], [1.186, -9.248, 7.734], [3.856, -5.651, 7.734], [2.966, -13.358, 7.734], [5.636, -9.761, 7.734], [4.746, -17.468, 7.734], [4.449, -20.036, 7.026], [5.339, -12.33, 7.026], [8.009, -8.734, 7.026], [7.119, -16.44, 7.026], [9.788, -12.844, 7.026], [0.0, 0.0, 7.026], [8.898, -20.55, 7.026], [-0.89, -7.706, 7.026], [1.78, -4.11, 7.026], [0.89, -11.816, 7.026], [3.559, -8.22, 7.026], [2.67, -15.926, 7.026]]}}], "notes_on_the_results": {"notes": ["in the first cell, the atoms of the sheet's lowest plane lie from 0.59 to 2.62 Å over the contact's top plane, and the barriers are means over places that differ by up to 0.63 eV", "in the second cell, the atoms of the sheet's lowest plane lie from 0.60 to 2.61 Å over the contact's top plane, and the barriers are means over places that differ by up to 0.64 eV", "a bond in the sheet has changed by over 10%, so the barriers only say where the free sheet's edges would lie"]}, "run_times": ["starting structure from the learned potential PET-MAD, 2 runs (146 to 158 atoms): 175 to 219 s each on 16 vCPUs (AMD EPYC).", "r²SCAN+rVV10 relaxation in our DFT code, 5 runs (146 to 158 atoms): 2,505 to 5,632 s each on 60 vCPUs (AMD EPYC, Intel Xeon).", "r²SCAN+rVV10 single point in our DFT code, 2 runs (146 to 158 atoms): 220 to 388 s each on 60 vCPUs (AMD EPYC).", "r²SCAN+rVV10 single points on the whole and its two parts in our DFT code, 2 runs (146 to 158 atoms): 455 to 870 s each on 60 vCPUs (AMD EPYC, Intel Xeon)."]}